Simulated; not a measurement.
{"formula": "Ca2Fe7O11", "space_group": "C2/m", "property": "electric field gradients and quadrupole couplings", "method": {"name": "r²SCAN+U (U = 2.5 eV on Fe)", "program": "dft", "known_error": "In our tests on 74 crystals, none a known magnet or with a U, 83 quadrupole couplings lay typically 10% from the measured ones, but small ones can be far off, and in four salts with nearly degenerate d orbitals Fe's Mössbauer splittings were mostly 1.6 to 3 times too large."}, "notes": ["The gradients are for atoms at rest. Vzz is the tensor's principal value of largest size. A coupling is the size of eQVzz/h, for the isotope's tabulated quadrupole moment Q (Stone, IAEA, INDC(NDS)-0833, 2021). A site's number counts its element's sites in the structure's order.", "The gradients are those of the magnetic state, whose order, uneven filling of the orbitals or slight distortion can give a site a gradient or an asymmetry that the structure's symmetry forbids. Where it makes a site's atoms differ, the largest is given. An NQR line leaves out the hyperfine field of that order, which would split it.", "The remaining notes are on the crystal's structure and ground state.", "In our tests on oxides, the gap in r²SCAN with a U missed measured ones by 0.5 eV on average, and was about as often too wide as too narrow.", "r²SCAN+U can choose the wrong magnetic order, or give one to a crystal that really has none."], "caution": "Some of these results are doubtful; see the notes after them.", "structure": {"cell": {"a": 10.196, "b": 3.03, "c": 14.115, "beta": 101.69}, "sites": [["Ca", "4i", 0.4107, 0, 0.7743], ["Fe", "2a", 0, 0, 0], ["Fe", "4i", 0.1264, 0, 0.453], ["Fe", "4i", 0.2976, 0, 0.1006], ["Fe", "4i", 0.3726, 0, 0.3544], ["O", "2d", 0, 0.5, 0.5], ["O", "4i", 0.0035, 0, 0.6719], ["O", "4i", 0.0614, 0, 0.8775], ["O", "4i", 0.2352, 0, 0.5938], ["O", "4i", 0.2589, 0, 0.2279], ["O", "4i", 0.3342, 0, 0.9502]], "relaxed_in": "r²SCAN+U (U = 2.5 eV on Fe)", "starting_structure": "a calculated one from the Materials Project"}, "values": {"sites": {"Ca": {"Vzz_1e21_V_per_m2": 2.73, "asymmetry": 0.36, "isotope": "43Ca", "quadrupole_coupling_size_MHz": 2.69, "highest_NQR_line_MHz": 0.569}, "Fe1": {"Vzz_1e21_V_per_m2": 7.73, "asymmetry": 0.14}, "Fe2": {"Vzz_1e21_V_per_m2": 13.2, "asymmetry": 0.07}, "Fe3": {"Vzz_1e21_V_per_m2": 1.97, "asymmetry": 0.03}, "Fe4": {"Vzz_1e21_V_per_m2": 2.23, "asymmetry": 0.73}, "O1": {"Vzz_1e21_V_per_m2": 3.11, "asymmetry": 0.66, "Vzz_axis": "towards a neighbouring Fe", "isotope": "17O", "quadrupole_coupling_size_MHz": 1.92, "highest_NQR_line_MHz": 0.539}, "O2": {"Vzz_1e21_V_per_m2": -2.86, "asymmetry": 0.37, "Vzz_axis": "at 28° to its shortest bond (to Fe)", "isotope": "17O", "quadrupole_coupling_size_MHz": 1.77, "highest_NQR_line_MHz": 0.517}, "O3": {"Vzz_1e21_V_per_m2": -2.54, "asymmetry": 0.41, "Vzz_axis": "at 36° to its shortest bond (to Fe)", "isotope": "17O", "quadrupole_coupling_size_MHz": 1.57, "highest_NQR_line_MHz": 0.458}, "O4": {"Vzz_1e21_V_per_m2": -2.51, "asymmetry": 0.14, "Vzz_axis": "at 19° to its shortest bond (to Fe)", "isotope": "17O", "quadrupole_coupling_size_MHz": 1.55, "highest_NQR_line_MHz": 0.463}, "O5": {"Vzz_1e21_V_per_m2": 5.11, "asymmetry": 0.83, "Vzz_axis": "at 24° to its shortest bond (to Fe)", "isotope": "17O", "quadrupole_coupling_size_MHz": 3.16, "highest_NQR_line_MHz": 0.86}, "O6": {"Vzz_1e21_V_per_m2": -2.2, "asymmetry": 0.26, "Vzz_axis": "towards a neighbouring Fe", "isotope": "17O", "quadrupole_coupling_size_MHz": 1.36, "highest_NQR_line_MHz": 0.404}}}, "ground_state": {"method": "r²SCAN+U", "program": "dft", "energy_above_hull_meV_per_atom": 13, "magnetic_order": "antiferromagnetic"}, "notes_on_the_results": {"notes": ["By Löwdin's projections, O1's p orbital along the axis of Vzz holds 1.72 electrons, and the two across it 1.77 each on average; O2's p orbital along the axis of Vzz holds 1.76 electrons, and the two across it 1.71 each on average; O5's p orbital along the axis of Vzz holds 1.65 electrons, and the two across it 1.74 each on average. These counts move charge from anions to cations, so they compare only between sites with like neighbours, and to about 0.03 electron. In our tests an imbalance of under 0.2 electron followed the gradient poorly.", "Where the asymmetry is near 1, Vzz's sign and axis say little.", "The remaining notes are on the crystal's structure and ground state.", "The lowest calculated mixture of competing phases rests on the fitted energy of Fe, with which that metal's compounds are usually off by 0.1 eV for each of its atoms, and seldom by over 0.3. Alloys and other metal-rich compounds of Fe are left out in r²SCAN+U, and one of them might lower the mixture.", "The electrons with a U may settle in several states, and this is the lowest that a search found in this cell."]}, "run_times": {"this_property": ["r²SCAN+U single point with electric field gradients (40 atoms, 96 k-points, spin-polarised): 33 s on 16 vCPUs (AMD EPYC).", "r²SCAN+U single point (40 atoms, 96 k-points, spin-polarised): 97 s on 16 vCPUs (AMD EPYC).", "Together these used 35 vCPU-minutes."]}}